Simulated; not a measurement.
{"formula": "HfCo2Ga5", "space_group": "I4/mmm", "property": "magnetic ground state among collinear orders", "method": {"name": "r²SCAN", "program": "dft", "known_error": "On metals of V to Ni other than oxides and halides in our tests, it told rightly whether a magnet has a net moment or is an antiferromagnet in 82 of 96, made strong magnets' net moments 14% too large on average, and gave moments to 13 of 22 that have no magnetic order. Its competing phases and elements may have used any of our builds. Put on one zero, their energies agreed within 0.13 meV per atom in nine of ten, but about one magnetic run in fifty ended in another state."}, "notes": ["The moments are spins alone, and a site's is that within a sphere whose radius is about 0.4 of its atom's shortest bond.", "The values with spin–orbit coupling rest on a further run, with no atom moved and the spins started along c. All the others leave it out.", "The polarisation is averaged over about 0.1 eV.", "Moments that are too large can reverse the polarisation's sign, as they do in iron.", "r²SCAN puts the magnetic metals Cr, Fe and Co too low in energy beside many of their compounds, so one that has been made can seem unstable, most of all where that element is among its competing phases.", "In our tests r²SCAN made most magnetic metals' net moments too large, a few by over half. A weak moment can be several times too large, and even a large one may not be real."], "caution": "Some of these results are doubtful; see the notes after them.", "values": {"magnetic_order": "ferromagnetic", "kind_of_order_is_decided_in_this_method": true, "net_moment_μB_per_formula_unit": 0.7, "magnetisation_T": 0.072, "site_moments_μB": {"Co": 0.44}, "spin_polarisation_at_fermi_level_percent": 8, "with_spin_orbit": {"sizes_of_spin_moments_μB": {"Co": 0.42}, "net_spin_moment_μB_per_formula_unit": 0.67}, "without_it_on_the_same_k_points": {"sizes_of_spin_moments_μB": {"Co": 0.42}, "net_spin_moment_μB_per_formula_unit": 0.69}, "list_of_orders": [{"order": "parallel spins", "energy_meV_per_magnetic_atom": 0}, {"order": "spins opposed in half of the Co–Co pairs at 2.80 Å, all at 3.93 Å and all at 7.00 Å (0.6 μB on Co)", "energy_meV_per_magnetic_atom": 4.6}, {"order": "spins opposed in half of the Co–Co pairs at 2.80 Å, all at 3.93 Å and none at 7.00 Å (0.6 μB on Co)", "energy_meV_per_magnetic_atom": 5.5}, {"order": "spins opposed in 1/4 of the Co–Co pairs at 2.80 Å, half at 3.93 Å and none at 7.00 Å", "energy_meV_per_magnetic_atom": 6.8}]}, "structure": {"cell": {"a": 3.931, "c": 14.72}, "sites": [["Hf", "2a", 0, 0, 0], ["Co", "4e", 0, 0, 0.2378], ["Ga", "2b", 0, 0, 0.5], ["Ga", "8g", 0, 0.5, 0.1483]], "relaxed_in": "r²SCAN", "starting_structure": "a calculated one from the Alexandria database"}, "ground_state": {"method": "r²SCAN", "program": "dft", "energy_above_hull_meV_per_atom": 38}, "notes_on_the_results": {"notes": ["By their coarse meshes of k-points, the list's energies can be several meV off.", "DFT often gives a metal weak moments that the real one lacks, so this one's may not be real.", "This is the lowest state found from ten collinear starts. The list's distances and energies, per Co, are from rougher runs with fewer k-points, on the structure relaxed from parallel spins. With the two compared states relaxed and with the full k-points, the best other state lies 5.2 meV per Co higher. The list leaves out further states, from +12.3 up."]}}